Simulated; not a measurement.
{"formula": "NbRuTe4", "space_group": "Pmn2_1", "property": "relaxed structure and formation energy", "method": {"name": "r²SCAN+rVV10", "program": "dft", "known_error": "On layered crystals in our tests, it missed measured formation enthalpies by 0.08 eV per atom and volumes by 1.9% on average. Its competing phases and elements may have used any of our builds. Put on one zero, their energies agreed within 0.13 meV per atom in nine of ten, but about one magnetic run in fifty ended in another state."}, "notes": ["A learned potential took the relaxation's first steps, and DFT finished it. No distortion of lower symmetry was looked for, except any that an order of spins or orbitals brings, so the crystal may be unstable against one.", "The values with spin–orbit coupling rest on a further run, with no atom moved. All the others leave it out.", "The hull is built from a list of measured and predicted phases of these elements, in the same method. Most of those were relaxed by a learned potential and then loosely by DFT, which in a few left the potential's cell as it was.", "In our tests the cohesive energies of 22 transition metals missed by 0.4 eV per atom on average, and a compound carries its elements' errors in proportion.", "The states at the Fermi level are averaged over about 0.1 eV.", "A label such as Ru1 counts that element's sites, in the structure's order.", "The formation energy is relative to hcp Ru, bcc Nb and trigonal Te.", "Our list of phases has no other structure of this formula, so none was compared."], "structure": {"cell": {"a": 3.746, "b": 12.55, "c": 13.218}, "sites": [["Ru", "2a", 0, 0.0365, 0], ["Ru", "2a", 0, 0.2663, 0.4851], ["Nb", "2a", 0, 0.5523, 0.002], ["Nb", "2a", 0, 0.78, 0.4869], ["Te", "2a", 0, 0.0722, 0.3942], ["Te", "2a", 0, 0.1689, 0.8424], ["Te", "2a", 0, 0.344, 0.1039], ["Te", "2a", 0, 0.3962, 0.6463], ["Te", "2a", 0, 0.5719, 0.3893], ["Te", "2a", 0, 0.6908, 0.8474], ["Te", "2a", 0, 0.8424, 0.0892], ["Te", "2a", 0, 0.922, 0.6375]], "relaxed_in": "r²SCAN+rVV10", "before_relaxation": {"source": "a guess, made by putting other elements into another crystal's structure, and relaxing or resizing it with learned potentials", "space_group": "Pmn2_1", "cell": {"a": 3.815, "b": 12.632, "c": 13.731}, "sites": [["Ru", "2a", 0, 0.0396, 0], ["Ru", "2a", 0, 0.2633, 0.485], ["Nb", "2a", 0, 0.5539, 0.0009], ["Nb", "2a", 0, 0.7766, 0.4888], ["Te", "2a", 0, 0.0678, 0.3997], ["Te", "2a", 0, 0.173, 0.8503], ["Te", "2a", 0, 0.3463, 0.1], ["Te", "2a", 0, 0.393, 0.6387], ["Te", "2a", 0, 0.5693, 0.3917], ["Te", "2a", 0, 0.6935, 0.8535], ["Te", "2a", 0, 0.844, 0.0843], ["Te", "2a", 0, 0.9204, 0.632]]}}, "values": {"formation_energy_eV_per_atom": -0.441, "energy_above_hull_meV_per_atom": 39, "cohesive_energy_eV_per_atom": 4.35, "band_gap_eV": 0.0, "states_at_fermi_level_per_eV_per_atom": 0.47, "unenhanced_sommerfeld_coefficient_mJ_per_K2_per_mol_of_atoms": 1.11, "density_g_per_cm3": 7.53, "volume_Å3_per_atom": 25.89, "magnetic_order": "none", "formation_energy_with_spin_orbit_eV_per_atom": -0.439, "band_gap_with_spin_orbit_eV": 0.0, "states_at_fermi_level_with_spin_orbit_per_eV_per_atom": 0.43, "dimensions_of_bonding": 2, "is_polar": true, "nearest_neighbours_Å": {"Ru–Te": 2.66, "Nb–Te": 2.67}, "neighbours": {"Ru1 and Ru2": "6 Te at 2.66 to 2.72 Å and 2 Nb at 2.96 to 2.97 Å [RuTe₆ octahedron, angles 77 to 115°]", "Nb1 and Nb2": "6 Te at 2.67 to 2.94 Å and 2 Ru at 2.96 to 2.97 Å [NbTe₆ octahedron, angles 76 to 112°; 1 more Te at 3.82 to 3.87 Å]", "Te1 and Te7": "3 Ru at 2.69 to 2.72 Å", "Te2 and Te4": "1 Ru at 2.66 to 2.68 Å and 2 Nb at 2.75 Å", "Te3": "3 Nb (2 at 2.88 and 1 at 2.94 Å)", "Te5": "3 Nb (2 at 2.86 and 1 at 2.91 Å)", "Te6 and Te8": "2 Ru at 2.66 to 2.67 Å and 1 Nb at 2.67 to 2.68 Å"}, "shortest_distances_of_other_pairs_Å": {"Ru–Ru": 3.75, "Nb–Nb": 3.75}, "lowest_mixture_of_other_formulas": [{"formula": "NbTe2", "space_group": "C2/m", "share_of_atoms": 0.5, "formation_energy_eV_per_atom": -0.547, "structure_is_from": "the Materials Project"}, {"formula": "RuTe2", "space_group": "Pnnm", "share_of_atoms": 0.5, "formation_energy_eV_per_atom": -0.413, "structure_is_from": "the Materials Project"}], "energy_above_that_mixture_meV_per_atom": 39}, "notes_on_the_results": {"notes": ["Through its 6 Te, each Ru shares edges with 4 Ru and 2 Nb. Through its 6 Te, each Nb shares edges with 2 Ru and 4 Nb.", "The strongest bonds, judged by their lengths, form layers, and the shortest contact between those is Te–Te at 3.74 Å.", "No lower state came from starting with parallel or opposed spins. The first, coarse run had moments, which died in the relaxation."]}, "run_times": {"relaxation_and_ground_state": ["The learned potential PET-MAD, first guess at the structure, which DFT may not use (24 atoms): 15 s on 4 vCPUs (Intel Xeon).", "r²SCAN+rVV10 single point, 11 runs: from 22 s (24 atoms, 56 k-points, light settings) to 4.0 min (48 atoms, 36 k-points, spin-polarised, light settings) on 16 vCPUs (Intel Xeon), summing to 13 min.", "r²SCAN+rVV10 relaxation, 3 runs (24 atoms): from 2.3 min (144 k-points, 4 steps) to 3.9 min (56 k-points, spin-polarised, 8 steps) on 16 vCPUs (Intel Xeon), summing to 9.2 min.", "r²SCAN+rVV10 single point with band energies (24 atoms, 108 k-points, bands at 94 k-points): 83 s on 16 vCPUs (Intel Xeon).", "r²SCAN+rVV10 single point with density of states (24 atoms, 32 k-points, 256-point k-mesh for the density of states): 50 s on 16 vCPUs (Intel Xeon).", "r²SCAN+rVV10+SOC single point with density of states (24 atoms, 32 k-points, 256-point k-mesh for the density of states): 3.2 min on 16 vCPUs (Intel Xeon).", "Together these used 7.5 vCPU-hours."]}}